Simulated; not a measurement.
{"formula": "Ni3BrCl7", "space_group": "Cm", "property": "relaxed structure and formation energy", "method": {"name": "r²SCAN+U+rVV10 (U = 2.4 eV on Ni)", "program": "dft", "known_error": "On oxides and halides with a U in our tests, it missed measured formation enthalpies by 0.03 eV per atom and volumes by 2% on average. Its competing phases and elements may have used any of our builds. Put on one zero, their energies agreed within 0.13 meV per atom in nine of ten, but about one magnetic run in fifty ended in another state."}, "notes": ["A learned potential took the relaxation's first steps, and DFT finished it. No distortion of lower symmetry was looked for, except any that an order of spins or orbitals brings, so the crystal may be unstable against one.", "The hull is built from a list of measured and predicted phases of these elements, in the same method. Most of those were relaxed by a learned potential and then loosely by DFT, which in a few left the potential's cell as it was.", "The energies of the metals with a U, and of O₂, F₂ and Cl₂, each have a shift that is fitted to measured formation enthalpies.", "The states at the Fermi level are averaged over about 0.1 eV.", "A label such as Ni1 counts that element's sites, in the structure's order.", "The formation energy is relative to Ni's fitted energy, solid Br₂ and Cl₂'s fitted energy.", "Our list of phases has no other structure of this formula, so none was compared.", "r²SCAN+U+rVV10 can choose the wrong magnetic order, or give one to a crystal that really has none."], "caution": "Some of these results are doubtful; see the notes after them.", "structure": {"cell": {"a": 11.868, "b": 6.886, "c": 7.014, "beta": 125.94}, "sites": [["Ni", "2a", 0, 0, 0], ["Ni", "4b", 0.2466, 0.2482, -0.0012], ["Br", "2a", 0.7381, 0, 0.7165], ["Cl", "2a", 0.2459, 0, 0.7797], ["Cl", "2a", 0.2486, 0, 0.2524], ["Cl", "2a", 0.7476, 0, 0.2153], ["Cl", "4b", 0.012, 0.2419, 0.7742], ["Cl", "4b", 0.4813, 0.2584, 0.2202]], "relaxed_in": "r²SCAN+U+rVV10 (U = 2.4 eV on Ni)", "before_relaxation": {"source": "a calculated one from the Alexandria database", "space_group": "Cm", "cell": {"a": 12.068, "b": 6.967, "c": 8.02, "beta": 127.88}, "sites": [["Ni", "2a", 0, 0, 0], ["Ni", "4b", 0.2479, 0.248, 0], ["Br", "2a", 0.7282, 0, 0.7454], ["Cl", "2a", 0.2414, 0, 0.8096], ["Cl", "2a", 0.2593, 0, 0.2309], ["Cl", "2a", 0.7549, 0, 0.188], ["Cl", "4b", 0.0106, 0.2311, 0.8094], ["Cl", "4b", 0.4856, 0.269, 0.1881]]}}, "values": {"formation_energy_eV_per_atom": -0.68, "energy_above_hull_meV_per_atom": 184, "band_gap_eV": 0.0, "states_at_fermi_level_per_eV_per_atom": 0.47, "unenhanced_sommerfeld_coefficient_mJ_per_K2_per_mol_of_atoms": 1.11, "density_g_per_cm3": 3.61, "volume_Å3_per_atom": 21.09, "magnetic_order": "ferromagnetic", "kind_of_order_is_decided_in_this_method": false, "net_moment_μB_per_formula_unit": 4.0, "dimensions_of_bonding": 2, "is_polar": true, "nearest_neighbours_Å": {"Ni–Cl": 2.26, "Ni–Br": 2.52}, "neighbours": {"Ni1": "5 Cl (2 at 2.36, 2 at 2.37 and 1 at 2.39 Å) and 1 Br at 2.52 Å [NiCl₅Br octahedron]", "Ni2": "5 Cl at 2.26 to 2.46 Å and 1 Br at 2.59 Å [NiCl₅Br octahedron]", "Br": "3 Ni (1 at 2.52 and 2 at 2.59 Å)", "Cl1, Cl3, Cl4 and Cl5": "2 Ni at 2.26 to 2.37 Å (95 to 98° apart)", "Cl2": "3 Ni (1 at 2.39 and 2 at 2.46 Å)"}, "shortest_distances_of_other_pairs_Å": {"Ni–Ni": 3.39}, "lowest_mixture_of_other_formulas": [{"formula": "NiCl2", "space_group": "R-3m", "share_of_atoms": 0.818, "formation_energy_eV_per_atom": -1.039, "structure_is_from": "the Materials Project"}, {"formula": "BrCl", "space_group": "Cmcm", "share_of_atoms": 0.182, "formation_energy_eV_per_atom": -0.076, "structure_is_from": "the Materials Project"}], "energy_above_that_mixture_meV_per_atom": 184}, "notes_on_the_results": {"notes": ["Through its 1 Br and 5 Cl, each Ni shares edges with 4 Ni.", "The strongest bonds, judged by their lengths, form layers, and the shortest contact between those is Br–Cl at 3.48 Å.", "The magnetic order is undecided, since the lowest states are too close to rank with confidence.", "Occupations of the d shells' natural orbitals, out of 1 for each spin, with U = 2.4 eV on Ni: Ni1, majority 1.00 × 2, 0.99, 0.98 × 2 and minority 1.00, 0.99 × 2, 0.21, 0.20; Ni2, majority 1.00 × 2, 0.99 × 2, 0.84 and minority 1.00 × 3, 0.32, 0.22.", "The electrons with a U may settle in several states, and this is the lowest that a search found in this cell.", "The crystal comes out as a metal with its U, which suits insulators: a U favours moments, and an order of charges or orbitals that would open a gap can be missed."]}, "run_times": {"relaxation_and_ground_state": ["The learned potential PET-OMat, first guess at the structure, which DFT may not use (11 atoms): 13 s on 4 vCPUs (AMD EPYC).", "r²SCAN+U+rVV10 single point, 5 runs (11 atoms): from 5 s (24 k-points, spin-polarised, light settings) to 12 s (45 k-points, spin-polarised) on 4 vCPUs (AMD EPYC), summing to 43 s.", "r²SCAN+U+rVV10 single point, 24 runs (spin-polarised): from 6 s (11 atoms, 48 k-points) to 20 s (22 atoms, 48 k-points, light settings) on 16 vCPUs, summing to 4.2 min.", "r²SCAN+U+rVV10 search for the lowest filling of the orbitals, 3 runs (11 atoms, spin-polarised, light settings): from 15 s (16 k-points) to 37 s (12 k-points) on 4 vCPUs (AMD EPYC), summing to 76 s.", "r²SCAN+U+rVV10 relaxation, 7 runs (11 atoms, spin-polarised): from 23 s (192 k-points, 5 steps) to 1.9 min (210 k-points, 8 steps) on 16 vCPUs, summing to 6.8 min.", "r²SCAN+U+rVV10 single point with band energies, 3 runs (11 atoms, 7×7×7 k-mesh, spin-polarised): from 20 s (bands at 20 k-points) to 74 s (bands at 290 k-points) on 16 vCPUs, summing to 2.1 min.", "Together these used 3.6 vCPU-hours."]}}